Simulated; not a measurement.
{"formula": "Ca5MgZn2", "space_group": "I4/mcm", "property": "surface energy and work function", "of": {"face": "(1 1 0)", "terminations": ["2 Ca, with Ca2Mg2 at 0.96 Å beneath it as cut", "Zn, with Ca4Zn2 at 1.35 Å beneath it as cut"]}, "method": {"name": "r²SCAN on a slab", "program": "dft", "known_error": "In our r²SCAN tests, work functions were 0.2 eV too low on average and up to 0.7 (37 faces of 16 crystals), and five elements' mean surface energies within 21% of measurement; compounds' are untested."}, "notes": ["The surface stress is rough: in our test on one face of a metal, it went from 0.8 to 1.9 N/m with the mesh and the thickness.", "The cut breaks 11.5 Ca–Zn (3.16 to 3.28 Å), 6.9 Ca–Ca (3.71 to 3.86 Å) and 4.6 Ca–Mg (3.47 Å) bonds per nm², for the two new faces together.", "The slab's two sides differ, so its energy and stress are their means, and any pair of numbers is in the order of the terminations.", "The slab is bare and stoichiometric. A learned potential (PET-OMat) chose its cut and starting positions, from which r²SCAN relaxed it, with its middle held. A reconstruction may have been missed, and no other thickness was tried."], "structure": {"cell": {"a": 8.185, "c": 15.062}, "sites": [["Ca", "4c", 0, 0, 0], ["Ca", "16l", 0.1667, 0.6667, 0.1401], ["Mg", "4a", 0, 0, 0.25], ["Zn", "8h", 0.3833, 0.8833, 0]], "relaxed_in": "r²SCAN", "starting_structure": "a calculated one from the Alexandria database", "slab": {"atoms": 32, "thickness_A": 11.6, "surface_cell": {"a": 9.5, "b": 9.5, "gamma": 104.9}}}, "values": {"mean_surface_energy_J_per_m2": 0.67, "work_function_eV": [3.06, 3.31], "mean_tensile_surface_stress_averaged_over_directions_N_per_m": -0.1, "outer_atoms_move_out_from_slab_middle_A": [{"Ca": -0.17}, {"Zn": -0.37}]}, "ground_state": {"method": "r²SCAN", "program": "dft", "energy_above_hull_meV_per_atom": 5, "magnetic_order": "none"}, "notes_on_the_results": {"notes": ["Another cut of this face gives 0.68 J/m², as the mean of its two sides.", "Another cut of this face gives 0.72 J/m²."]}, "run_times": {"this_property": ["The learned potential PET-OMat, first guess at the structure, which DFT may not use (16 atoms): 7 s on 4 vCPUs (Intel Xeon).", "The learned potential PET-OMat, screening and relaxations of candidate slabs, 3 runs (at most 112 atoms): from 52 s (1 face) to 5.4 min (13 faces) on 16 vCPUs (AMD EPYC), summing to 7.4 min.", "r²SCAN relaxation in a fixed cell, 7 runs (cell with vacuum): from 48 s (32 atoms, 25 k-points, 4 steps) to 5.7 min (64 atoms, 12 k-points, 4 steps) on 16 vCPUs (Intel Xeon), summing to 13 min.", "r²SCAN single point, 11 runs: from 38 s (32 atoms, 49 k-points, cell with vacuum) to 3.4 min (64 atoms, 24 k-points, cell with vacuum) on 16 vCPUs (Intel Xeon), summing to 16 min.", "Together these used 9.8 vCPU-hours.", "These runs were for 7 cuts of its faces together."]}}